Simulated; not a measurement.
{"material": "LaAl₀.₇₅Y₀.₂₅O₃/PbTiO₃ on SrTiO₃(001)", "family": "junctions of perovskite oxides", "design": {"substrate": "SrTiO3", "face": "001", "first": "LaAl0.75Y0.25O3", "second": "PbTiO3"}, "junction": "LaAl₀.₇₅Y₀.₂₅O₃/PbTiO₃ on SrTiO₃(001)", "structure": "perovskite", "substrate": "SrTiO₃", "face": "(001)", "method": {"program": "dft", "version": "0.2.0 for most permittivities and relaxations of superlattices", "settings": "PAW at 520 eV. Each layer is relaxed in r²SCAN as a strained bulk crystal. Its band edges are those of a dielectric-dependent hybrid, which is PBE0 with its share of exact exchange set once to the inverse of the layer's electronic permittivity in r²SCAN. r²SCAN adds the shifts from a finer k-mesh and from spin–orbit coupling. The potentials at the atoms of an r²SCAN superlattice line up the two layers, whose middles are held while the interfaces relax, and the barriers are the mean of its two interfaces'."}, "check_against_measurements": {"summary": "The barrier for holes was compared with five measured junctions (Schafranek et al., 2011; Treske et al., 2015; Baniecki et al., 2017; Kim et al., 2019; Hoffmann et al., 2026), which are too few for a verdict. Two of the five are photoemission values that their authors think 0.3 and 0.4 eV too small, and two more junctions were left out since laboratories disagree. Its mean error was 0.58 eV in a value, more than the measured values' mean size of 0.34 eV, and 0.43 eV in a change between two junctions, which beats predicting no change (0.73 eV) only through one of the five. Two barriers calculated as 1.1 eV were measured as 0.16 and 0.30 eV, and one calculated as −0.54 eV as 0.15 eV. HSE06, which hadn't been chosen beforehand, did better on the same five, with 0.37 eV in a value and 0.16 eV in a change. The barrier for electrons did worse than predicting no change, with a mean error of 1.2 eV on six junctions, whose values were derived from valence offsets and gaps, or from tunnelling fits that their authors call underestimates (Kim et al., 2017 and 2019; Cho et al., 2021). Alloys and the gaps are unchecked.", "properties": {"barrier for holes": {"bar": "missed, with too few cases, an error in a change of 0.43 eV, against a bar of 0.35 and 0.73 for predicting no change, and an error in a value of 0.58 eV, against a bar of 0.17", "least_change_taken_as_resolved": "0.75 eV"}}, "failed": {"barrier for electrons": "an error in a change of 0.83 eV, against a bar of 0.13 and 0.27 for predicting no change"}}, "warnings": "An alloy is one small ordered cell, the interfaces are undoped, and the atoms don't vibrate. Whether a layer could be grown, or would relax its strain, separate or take another structure, is untested. Each bulk layer keeps a centre of inversion, so a ferroelectric is calculated unpolarised. The superlattice's free planes can polarise. In five junctions with a titanate, barring their moves in the plane changed the r²SCAN line-up by up to 0.05 eV. Relaxed in the DFT code's r²SCAN, eleven alloys' lattice constants lay from 0.1% below to 0.8% above the interpolated ones, so an alloy's strains can be out by that much. Two B cations in equal amounts are in rock-salt order, whose gap may be far from a random alloy's. The layers share an AO plane at one interface and a BO₂ plane at the other, and the barriers are the mean of the two. Those planes leave no charge even where the cations' valences differ, so any electron gas is left out.", "definitions": "The barrier for electrons is the second layer's conduction edge less the first's, and that for holes is the first's valence edge less the second's. Of the four methods, the last is the result, and the only one that the check against measurements speaks of. The substrate only sets the lattice in the plane. Strain is positive under tension, against a lattice that in an alloy is interpolated linearly between calculated ones.", "barriers_from_the_first_layer_into_the_second_eV": {"r²SCAN": {"electrons": -2.56, "holes": -0.369}, "HSE06": {"electrons": -2.502, "holes": -0.745}, "dielectric-dependent hybrid": {"electrons": -2.837, "holes": -1.126}, "that hybrid with spin–orbit coupling": {"electrons": -2.878, "holes": -1.117}}, "calculated_alignment": "straddling (type I)", "layers": [{"material": "LaAl₀.₇₅Y₀.₂₅O₃", "is_an_ordered_model_of_an_alloy": true, "strains_along_the_cell_vectors_in_the_plane_percent": [0.04, 0.04], "principal_strains_in_the_plane_percent": [0.04, 0.04], "strain_along_the_growth_percent": 0.94, "mean_bonds_A": {"Al–O": 1.936, "Y–O": 2.175}, "mean_B_O_B_angles_degrees": {"in the plane": 158.1, "across the plane": 160.2}, "electronic_permittivity_r2scan": 4.4, "share_of_exact_exchange": 0.227, "orbitals_of_the_edges_r2scan": {"valence": {"O 2p": 0.948, "Y 4p": 0.006, "La 5p": 0.011, "La 5d": 0.017, "La 4f": 0.015}, "conduction": {"O 2s": 0.031, "O 2p": 0.055, "Y 4d": 0.008, "La 5d": 0.556, "La 4f": 0.349}}, "gap_eV": {"r²SCAN": 4.739, "HSE06": 5.867, "dielectric-dependent hybrid": 6.405, "that hybrid with spin–orbit coupling": 6.404}, "structure_before_relaxing_A": {"symbols": ["O", "O", "O", "O", "O", "O", "O", "O", "O", "O", "O", "O", "Al", "Al", "Al", "Y", "La", "La", "La", "La"], "cell": [[5.524, 0.0, 0.0], [0.0, 5.524, 0.0], [0.0, 0.0, 7.807303]], "positions": [[1.2429, 1.5191, -0.19519], [4.0049, 1.2429, 0.19519], [1.5191, 4.2811, -0.19519], [4.2811, 4.0049, 0.19519], [0.27619, 0.0, 1.951826], [2.48581, 2.762, 1.951826], [1.2429, 1.5191, 4.098842], [4.0049, 1.2429, 3.708462], [1.5191, 4.2811, 4.098842], [4.2811, 4.0049, 3.708462], [-0.27619, 0.0, 5.855478], [3.03819, 2.762, 5.855478], [0.0, 0.0, 0.0], [2.762, 2.762, 0.0], [0.0, 0.0, 3.903652], [2.762, 2.762, 3.903652], [2.762, 0.0, 1.951826], [0.0, 2.762, 1.951826], [2.762, 0.0, 5.855478], [0.0, 2.762, 5.855478]]}, "structure_after_relaxing_A": {"symbols": ["O", "O", "O", "O", "O", "O", "O", "O", "O", "O", "O", "O", "Al", "Al", "Al", "Y", "La", "La", "La", "La"], "cell": [[5.524, 0.0, 0.0], [0.0, 5.524, 0.0], [-0.009421, 0.069763, 7.882294]], "positions": [[1.377242, 1.430141, 7.623683], [4.162093, 1.383764, 0.21882], [1.352486, 4.209999, 7.663473], [4.137337, 4.163622, 0.258611], [0.348411, 0.084606, 1.904358], [2.433831, 2.761763, 1.794192], [0.937562, 1.626847, 4.188165], [3.945775, 0.991507, 3.679326], [1.568804, 4.602255, 4.202967], [4.577017, 3.966916, 3.694128], [5.166168, -0.014844, 5.977936], [3.080748, 2.832, 6.088102], [0.0, -0.0, -0.0], [2.762, 2.762, 0.0], [-0.00471, 0.034881, 3.941147], [2.75729, 2.796881, 3.941147], [2.765345, -0.028547, 1.866879], [-0.008903, 2.687828, 1.879605], [2.749234, 0.098309, 6.015415], [-0.000518, 2.905934, 6.002688]]}}, {"material": "PbTiO₃", "is_an_ordered_model_of_an_alloy": false, "strains_along_the_cell_vectors_in_the_plane_percent": [-0.72, -0.72], "principal_strains_in_the_plane_percent": [-0.72, -0.72], "strain_along_the_growth_percent": 0.75, "mean_bonds_A": {"Ti–O": 1.966}, "mean_B_O_B_angles_degrees": {"in the plane": 171.3, "across the plane": 179.8}, "electronic_permittivity_r2scan": 7.59, "share_of_exact_exchange": 0.132, "orbitals_of_the_edges_r2scan": {"valence": {"O 2p": 0.729, "Pb 6s": 0.269}, "conduction": {"Ti 3d": 0.999}}, "gap_eV": {"r²SCAN": 1.809, "HSE06": 2.621, "dielectric-dependent hybrid": 2.442, "that hybrid with spin–orbit coupling": 2.41}, "structure_before_relaxing_A": {"symbols": ["O", "O", "O", "O", "O", "O", "O", "O", "O", "O", "O", "O", "Ti", "Ti", "Ti", "Ti", "Pb", "Pb", "Pb", "Pb"], "cell": [[5.524, 0.0, 0.0], [0.0, 5.524, 0.0], [0.0, 0.0, 7.903139]], "positions": [[1.2429, 1.5191, -0.197571], [4.0049, 1.2429, 0.197571], [1.5191, 4.2811, -0.197571], [4.2811, 4.0049, 0.197571], [0.276211, 0.0, 1.975785], [2.485789, 2.762, 1.975785], [1.5191, 1.2429, 4.14914], [4.2811, 1.5191, 3.753999], [1.2429, 4.0049, 4.14914], [4.0049, 4.2811, 3.753999], [-0.276211, 0.0, 5.927354], [3.038211, 2.762, 5.927354], [0.0, 0.0, 0.0], [2.762, 2.762, 0.0], [0.0, 0.0, 3.951569], [2.762, 2.762, 3.951569], [2.762, 0.0, 1.975785], [0.0, 2.762, 1.975785], [2.762, 0.0, 5.927354], [0.0, 2.762, 5.927354]]}, "structure_after_relaxing_A": {"symbols": ["O", "O", "O", "O", "O", "O", "O", "O", "O", "O", "O", "O", "Ti", "Ti", "Ti", "Ti", "Pb", "Pb", "Pb", "Pb"], "cell": [[5.524, 0.0, 0.0], [0.0, 5.524, 0.0], [0.0, -0.000672, 7.927784]], "positions": [[1.275947, 1.485381, 7.925175], [4.037947, 1.275946, 0.002609], [1.486053, 4.247381, 7.925175], [4.248053, 4.037946, 0.002609], [0.004009, -0.000168, 1.981946], [2.757991, 2.761832, 1.981946], [1.486053, 1.27561, 3.966501], [4.248053, 1.485717, 3.961283], [1.275947, 4.03761, 3.966501], [4.037947, 4.247717, 3.961283], [5.519991, -0.000504, 5.945838], [2.766009, 2.761496, 5.945838], [-0.0, -0.0, -0.0], [2.762, 2.762, -0.0], [0.0, -0.000336, 3.963892], [2.762, 2.761664, 3.963892], [2.761705, -0.000168, 1.981946], [0.000295, 2.761832, 1.981946], [2.762295, -0.000504, 5.945838], [-0.000295, 2.761496, 5.945838]]}}], "superlattice": {"thicknesses_A": {"LaAl₀.₇₅Y₀.₂₅O₃": 21.7, "PbTiO₃": 25.8}, "atoms_held": [1, 3, 6, 8, 11, 14, 17, 20, 23, 26, 29, 31, 34, 36, 39, 42, 45, 48, 51, 53, 56, 59, 63, 66, 70, 73, 76, 79, 82, 85, 89, 92, 95, 98, 102, 105, 108, 111, 115, 118], "structure_before_relaxing_A": {"symbols": ["O", "O", "O", "O", "O", "O", "O", "O", "O", "O", "O", "O", "O", "O", "O", "O", "O", "O", "O", "O", "O", "O", "O", "O", "O", "O", "O", "O", "O", "O", "O", "O", "O", "Al", "Al", "Al", "Al", "Al", "Al", "Al", "Al", "Y", "Y", "Y", "La", "La", "La", "La", "La", "La", "La", "La", "La", "La", "La", "O", "O", "O", "O", "O", "O", "O", "O", "O", "O", "O", "O", "O", "O", "O", "O", "O", "O", "O", "O", "O", "O", "O", "O", "O", "O", "O", "O", "O", "O", "O", "O", "O", "O", "O", "O", "O", "O", "O", "Ti", "Ti", "Ti", "Ti", "Ti", "Ti", "Ti", "Ti", "Ti", "Ti", "Ti", "Ti", "Ti", "Pb", "Pb", "Pb", "Pb", "Pb", "Pb", "Pb", "Pb", "Pb", "Pb", "Pb", "Pb", "Pb"], "cell": [[5.524, 0.0, 0.0], [0.0, 5.524, 0.0], [-0.025908, 0.189664, 47.441607]], "positions": [[1.360755, 1.550043, 47.182996], [1.377242, 1.430141, 7.623683], [1.367821, 1.499904, 15.505977], [4.152672, 1.453527, 8.101114], [4.143251, 1.52329, 15.983408], [1.335999, 4.3299, 47.222786], [1.352486, 4.209999, 7.663473], [1.343065, 4.279762, 15.545767], [4.127916, 4.233385, 8.140905], [4.118495, 4.303148, 16.023199], [0.348411, 0.084606, 1.904358], [0.33899, 0.154369, 9.786652], [0.329569, 0.224132, 17.668946], [2.433831, 2.761763, 1.794192], [2.42441, 2.831526, 9.676486], [2.414989, 2.901289, 17.55878], [0.937562, 1.626847, 4.188165], [0.928141, 1.69661, 12.070459], [0.91872, 1.766373, 19.952753], [3.945775, 0.991507, 3.679326], [3.936354, 1.06127, 11.56162], [3.926933, 1.131033, 19.443914], [1.568804, 4.602255, 4.202967], [1.559383, 4.672018, 12.085261], [1.549962, 4.741781, 19.967555], [4.577017, 3.966916, 3.694128], [4.567596, 4.036679, 11.576422], [4.558175, 4.106442, 19.458716], [5.166168, 5.509156, 5.977936], [5.156747, 5.578919, 13.86023], [3.080748, 2.832, 6.088102], [3.071327, 2.901763, 13.970396], [3.061906, 2.971526, 21.85269], [-0.0, 0.0, 0.0], [5.514579, 0.069763, 7.882294], [5.505158, 0.139526, 15.764588], [2.752579, 2.831763, 7.882294], [2.743158, 2.901526, 15.764588], [5.51929, 0.034881, 3.941147], [5.509869, 0.104644, 11.823441], [5.500448, 0.174407, 19.705735], [2.75729, 2.796881, 3.941147], [2.747869, 2.866644, 11.823441], [2.738448, 2.936407, 19.705735], [2.765345, 5.495453, 1.866879], [2.755924, 0.041216, 9.749173], [2.746503, 0.110979, 17.631467], [5.515097, 2.687828, 1.879605], [5.505676, 2.757591, 9.761899], [5.496255, 2.827354, 17.644193], [2.749234, 0.098309, 6.015415], [2.739813, 0.168072, 13.897709], [-0.000518, 2.905934, 6.002688], [5.514061, 2.975697, 13.884982], [5.50464, 3.04546, 21.767276], [1.250039, 1.677733, 23.655646], [1.250039, 1.677061, 31.583429], [1.250039, 1.676389, 39.511214], [4.012039, 1.467626, 23.660864], [4.012039, 1.466954, 31.588647], [4.012039, 1.466282, 39.516432], [4.037947, 1.275946, 0.002609], [1.460145, 4.439733, 23.655646], [1.460145, 4.439061, 31.583429], [1.460145, 4.438389, 39.511214], [4.222145, 4.229626, 23.660864], [4.222145, 4.228954, 31.588647], [4.222145, 4.228282, 39.516432], [4.248053, 4.037946, 0.002609], [5.502101, 0.191512, 25.6402], [5.502101, 0.19084, 33.567984], [-0.021899, 0.190168, 41.495768], [2.732083, 2.953512, 25.6402], [2.732083, 2.95284, 33.567984], [2.732083, 2.952168, 41.495768], [1.460145, 1.46729, 27.624755], [1.460145, 1.466618, 35.55254], [1.460145, 1.465946, 43.480324], [4.222145, 1.677397, 27.619538], [4.222145, 1.676725, 35.547321], [4.222145, 1.676053, 43.475105], [1.250039, 4.22929, 27.624755], [1.250039, 4.228618, 35.55254], [1.250039, 4.227946, 43.480324], [4.012039, 4.439397, 27.619538], [4.012039, 4.438725, 35.547321], [4.012039, 4.438053, 43.475105], [5.494083, 0.191848, 21.676308], [5.494083, 0.191176, 29.604092], [5.494083, 0.190504, 37.531876], [5.494083, 0.189832, 45.45966], [2.740101, 2.953176, 29.604092], [2.740101, 2.952504, 37.531876], [2.740101, 2.951832, 45.45966], [5.498092, 0.19168, 23.658254], [5.498092, 0.191008, 31.586038], [5.498092, 0.190336, 39.513822], [2.736092, 2.95368, 23.658254], [2.736092, 2.953008, 31.586038], [2.736092, 2.952336, 39.513822], [2.762, 2.762, -0.0], [5.498092, 0.191344, 27.622146], [5.498092, 0.190672, 35.54993], [5.498092, 0.19, 43.477714], [2.736092, 2.953344, 27.622146], [2.736092, 2.952672, 35.54993], [2.736092, 2.952, 43.477714], [2.735797, 0.191512, 25.6402], [2.735797, 0.19084, 33.567984], [2.735797, 0.190168, 41.495768], [5.498387, 2.953512, 25.6402], [5.498387, 2.95284, 33.567984], [5.498387, 2.952168, 41.495768], [2.736387, 0.191848, 21.676308], [2.736387, 0.191176, 29.604092], [2.736387, 0.190504, 37.531876], [2.736387, 0.189832, 45.45966], [5.497797, 2.953176, 29.604092], [5.497797, 2.952504, 37.531876], [5.497797, 2.951832, 45.45966]]}, "structure_after_relaxing_A": {"symbols": ["O", "O", "O", "O", "O", "O", "O", "O", "O", "O", "O", "O", "O", "O", "O", "O", "O", "O", "O", "O", "O", "O", "O", "O", "O", "O", "O", "O", "O", "O", "O", "O", "O", "Al", "Al", "Al", "Al", "Al", "Al", "Al", "Al", "Y", "Y", "Y", "La", "La", "La", "La", "La", "La", "La", "La", "La", "La", "La", "O", "O", "O", "O", "O", "O", "O", "O", "O", "O", "O", "O", "O", "O", "O", "O", "O", "O", "O", "O", "O", "O", "O", "O", "O", "O", "O", "O", "O", "O", "O", "O", "O", "O", "O", "O", "O", "O", "O", "Ti", "Ti", "Ti", "Ti", "Ti", "Ti", "Ti", "Ti", "Ti", "Ti", "Ti", "Ti", "Ti", "Pb", "Pb", "Pb", "Pb", "Pb", "Pb", "Pb", "Pb", "Pb", "Pb", "Pb", "Pb", "Pb"], "cell": [[5.524, 0.0, 0.0], [0.0, 5.524, 0.0], [-0.025908, 0.189664, 47.441607]], "positions": [[1.420648, 1.480416, 47.324722], [1.377242, 1.430141, 7.623683], [1.370469, 1.492546, 15.494082], [4.152672, 1.453527, 8.101114], [4.14839, 1.525032, 15.952466], [1.297269, 4.284435, 47.367152], [1.352486, 4.209999, 7.663473], [1.340209, 4.274139, 15.545526], [4.127916, 4.233385, 8.140905], [4.113468, 4.298332, 16.005807], [0.30101, 0.077314, 1.926382], [0.33899, 0.154369, 9.786652], [0.299991, 0.223726, 17.627445], [2.489392, 2.7526, 1.830241], [2.42441, 2.831526, 9.676486], [2.4246, 2.873199, 17.543309], [0.926265, 1.63229, 4.172602], [0.928141, 1.69661, 12.070459], [0.871528, 1.778056, 19.908763], [3.919232, 0.970437, 3.700853], [3.936354, 1.06127, 11.56162], [3.958909, 1.132923, 19.369506], [1.570702, 4.606352, 4.194621], [1.559383, 4.672018, 12.085261], [1.548059, 4.716928, 19.751698], [4.587936, 3.946681, 3.710146], [4.567596, 4.036679, 11.576422], [4.543975, 4.093928, 19.45609], [5.169894, 5.509517, 5.979371], [5.156747, 5.578919, 13.86023], [3.080919, 2.835005, 6.097809], [3.071327, 2.901763, 13.970396], [3.011203, 3.155779, 21.839982], [0.009863, 0.00657, 0.003535], [5.514579, 0.069763, 7.882294], [5.497424, 0.142402, 15.743436], [2.752579, 2.831763, 7.882294], [2.74675, 2.887278, 15.755251], [5.510404, 0.031969, 3.937709], [5.509869, 0.104644, 11.823441], [5.512947, 0.158278, 19.56593], [2.760558, 2.797652, 3.968073], [2.747869, 2.866644, 11.823441], [2.730688, 2.882933, 19.689196], [2.751931, 5.51512, 1.851663], [2.755924, 0.041216, 9.749173], [2.737807, 0.083834, 17.594258], [5.51954, 2.698259, 1.875499], [5.505676, 2.757591, 9.761899], [5.494991, 2.832021, 17.626164], [2.751121, 0.095517, 6.016021], [2.739813, 0.168072, 13.897709], [0.001138, 2.904727, 6.005213], [5.514061, 2.975697, 13.884982], [5.466789, 3.026865, 21.733348], [1.426763, 1.596487, 23.497595], [1.250039, 1.677061, 31.583429], [1.348047, 1.558614, 39.501437], [4.280745, 1.739901, 23.680277], [4.012039, 1.466954, 31.588647], [4.072934, 1.474763, 39.522406], [4.200844, 1.379633, 0.196741], [1.321597, 4.30631, 23.601846], [1.460145, 4.439061, 31.583429], [1.415579, 4.33377, 39.485524], [4.121646, 4.430102, 23.884475], [4.222145, 4.228954, 31.588647], [4.201831, 4.218781, 39.532865], [4.145788, 4.16649, 0.208848], [5.663883, 0.302713, 25.681561], [5.502101, 0.19084, 33.567984], [0.061232, 0.104024, 41.494607], [2.748743, 2.906509, 25.676678], [2.732083, 2.95284, 33.567984], [2.720061, 2.877168, 41.500509], [1.457025, 1.547112, 27.715358], [1.460145, 1.466618, 35.55254], [1.400276, 1.492213, 43.547569], [4.214124, 1.647335, 27.641834], [4.222145, 1.676725, 35.547321], [4.116744, 1.51333, 43.436896], [1.409452, 4.354334, 27.642467], [1.250039, 4.228618, 35.55254], [1.361484, 4.271141, 43.548312], [4.154233, 4.37194, 27.584475], [4.012039, 4.438725, 35.547321], [4.168089, 4.253701, 43.424029], [5.338502, 0.054897, 21.72877], [5.541958, 0.180341, 29.621081], [5.494083, 0.190504, 37.531876], [5.406522, 0.113077, 45.493391], [2.81594, 2.992659, 29.622483], [2.740101, 2.952504, 37.531876], [2.881136, 2.901998, 45.442122], [5.394514, 0.209345, 23.627694], [5.498092, 0.191008, 31.586038], [5.468368, 0.265358, 39.536703], [2.667192, 2.960557, 23.736281], [2.736092, 2.953008, 31.586038], [2.706248, 3.023035, 39.492174], [2.725874, 2.776976, -0.095978], [5.409834, 0.213781, 27.618659], [5.498092, 0.190672, 35.54993], [5.446066, 0.282315, 43.558646], [2.641483, 2.957924, 27.66561], [2.736092, 2.952672, 35.54993], [2.713526, 3.041187, 43.437135], [2.557919, 0.198381, 25.706303], [2.735797, 0.19084, 33.567984], [2.62687, 0.365689, 41.492343], [5.32349, 2.96387, 25.682606], [5.498387, 2.95284, 33.567984], [5.418673, 3.147464, 41.492567], [2.659636, 0.138017, 21.598416], [2.6111, 0.182022, 29.629104], [2.736387, 0.190504, 37.531876], [2.646057, 0.330193, 45.445739], [5.379829, 2.963132, 29.631286], [5.497797, 2.952504, 37.531876], [5.448886, 3.118937, 45.443532]]}}, "run_times": ["r²SCAN relaxation of a strained layer in the DFT code, 4 runs (20 atoms): 37 to 89 s each on 16 vCPUs (AMD EPYC).", "r²SCAN bands and permittivity of a strained layer in the DFT code, 2 runs (20 atoms): 69 to 157 s each on 16 vCPUs (AMD EPYC, Intel Xeon).", "r²SCAN, HSE06, dielectric-dependent hybrid and spin–orbit levels of a strained layer in the DFT code, 2 runs (20 atoms): 133 to 142 s each on 16 vCPUs (AMD EPYC).", "r²SCAN relaxation of the superlattice (120 atoms): 781 s on 16 vCPUs (Intel Xeon)."]}